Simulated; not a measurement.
{"formula": "MnVF5", "space_group": "C2/c", "property": "band gap and magnetic moments under pressure", "method": {"name": "r²SCAN+U (U = 1.7 eV on Mn and 1 eV on V), from cells of slightly less and more volume with the shape and atoms relaxed, at 0 K", "program": "dft", "known_error": "In our tests of r²SCAN on nine mostly stiff crystals without moments, the gap's dE/d ln V was on average 1.0 eV from the measured one and its dE/dP 7 meV per GPa, though a soft crystal's error per GPa can be many times that, and those tests say nothing of a magnet's slopes."}, "notes": ["The remaining notes are on the crystal's structure and ground state.", "In our tests on five chlorides and bromides, the gap in r²SCAN with a U was up to 1.5 eV too narrow. We have tested no fluoride, whose gap may be several eV too narrow.", "r²SCAN+U can choose the wrong magnetic order, or give one to a crystal that really has none."], "caution": "Some of these results are doubtful; see the notes after them.", "structure": {"cell": {"a": 8.726, "b": 6.284, "c": 7.536, "beta": 115.94}, "sites": [["Mn", "4e", 0, 0.4613, 0.25], ["V", "4a", 0, 0, 0], ["F", "4e", 0, 0.1075, 0.25], ["F", "8f", 0.0199, 0.2995, 0.9612], ["F", "8f", 0.2404, 0.0318, 0.6297]], "relaxed_in": "r²SCAN+U (U = 1.7 eV on Mn and 1 eV on V)", "starting_structure": "a calculated one from the Alexandria database"}, "values": {"gap_slope_with_pressure_meV_per_GPa": -11.6, "gap_slope_with_log_volume_eV": 1.01, "least_direct_gap_slope_with_log_volume_eV": 1.0, "log_moment_slope_with_log_volume": 0.02, "hydrostatic_bulk_modulus_GPa": 86.8}, "ground_state": {"method": "r²SCAN+U", "program": "dft", "energy_above_hull_meV_per_atom": 6, "band_gap_eV": 1.66, "magnetic_order": "ferromagnetic"}, "notes_on_the_results": {"notes": ["With 2% less and more volume (steps of 0.02 in ln V), and the shape and atoms relaxed, in the same magnetic order, the pressure changes by +1.75 and −1.72 GPa, which is a bulk modulus of 86.8 GPa. Each 1% of volume changes a by 0.30%, b by 0.35% and c by 0.36%, and the angles too.", "The r²SCAN+U gap changes by −20 meV when squeezed and by +21 meV when stretched, so dE/d ln V is 1.01 eV and dE/dP is −11.6 meV per GPa.", "The gap stays direct, so the least direct gap has nearly the same slope.", "The integral of the spin density's size, which is 1.01 μB per atom, changes by −0.03% when squeezed and by +0.04% when stretched, so d ln m/d ln V is 0.02. The net moment doesn't change.", "A slope of under 1 eV in the volume is within the method's error, so even its sign is unsure."]}, "run_times": {"this_property": ["r²SCAN+U relaxation in a fixed cell, 9 runs (14 atoms, 245 k-points, spin-polarised): from 23 s (1 step) to 50 s (4 steps) on 16 vCPUs (AMD EPYC), summing to 5.6 min.", "r²SCAN+U single point with band energies, 3 runs (14 atoms, 245 k-points, bands at 64 k-points, spin-polarised): 16 to 22 s each on 16 vCPUs (AMD EPYC), summing to 56 s.", "Together these used 1.7 vCPU-hours."]}}